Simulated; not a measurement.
{"formula": "YAg4In", "space_group": "F-43m", "property": "plasma frequency and Fermi velocity", "method": {"name": "r²SCAN", "program": "The DFT code and BoltzTraP2 26.3.1", "known_error": "In our tests on 28 metals, its plasma frequencies missed the measured ones by 13% in the median and were mostly too high, most of all in the magnets Fe and FeSn, at 1.7 and 2.6 times the measured."}, "notes": ["BoltzTraP2 interpolated the bands from 165 irreducible k-points. The sums over the Fermi surface are at 300 K, without spin–orbit coupling. The plasma frequency is Drude's, unscreened. All electrons are taken to have one mean free path λ, which isn't calculated. Correlations that make electrons heavier are left out."], "caution": "Some of these results are doubtful; see the notes after them.", "structure": {"cell": {"a": 7.831}, "sites": [["Y", "4a", 0, 0, 0], ["Ag", "16e", 0.625, 0.625, 0.625], ["In", "4c", 0.25, 0.25, 0.25]], "relaxed_in": "r²SCAN", "starting_structure": "a calculated one from the Alexandria database"}, "values": {"plasma_frequency_eV": 1.12, "rms_fermi_velocity_1e5_m_per_s": 3.83, "resistivity_times_mean_free_path_1e-16_ohm_m2": 185}, "ground_state": {"method": "r²SCAN", "program": "dft", "energy_above_hull_meV_per_atom": 20, "magnetic_order": "none"}, "notes_on_the_results": {"notes": ["On their own k-mesh, these sums have 0.066 states per eV and atom at the Fermi level.", "In this method it has few carriers, whose number rests on a slight overlap of the bands, so these figures are only rough."]}, "run_times": {"this_property": ["r²SCAN single point with band energies, 3 runs (6 atoms, 7×7×7 k-mesh): from 6 s (bands at 35 k-points) to 15 s (bands at 165 k-points) on 4 vCPUs (AMD EPYC), summing to 31 s.", "r²SCAN single point with band energies, 2 runs (6 atoms, 7×7×7 k-mesh, bands at 320 k-points): 14 to 15 s each on 16 vCPUs (AMD EPYC).", "BoltzTraP2, band interpolation and Boltzmann transport, 3 runs (6 atoms, 3 bands): from 5 s (35 irreducible k-points) to 6 s (165 irreducible k-points) on 4 vCPUs (AMD EPYC), summing to 16 s.", "Together these used 11 vCPU-minutes."]}}